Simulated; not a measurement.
{"formula": "La2PdPt", "space_group": "P2_1/m", "property": "relaxed structure and formation energy", "method": {"name": "r²SCAN", "program": "our DFT code", "known_error": "On alloys and other crystals with few anions or none in our tests, it missed measured formation enthalpies by 0.05 eV per atom and volumes by 1.5% on average. Its competing phases and elements may have used any of our builds. Put on one zero, their energies agreed within 0.13 meV per atom in nine of ten, but about one magnetic run in fifty ended in another state."}, "notes": ["A learned potential took the relaxation's first steps, and DFT finished it. No distortion of lower symmetry was looked for, except any that an order of spins or orbitals brings, so the crystal may be unstable against one.", "The values with spin–orbit coupling rest on a further run, with no atom moved. All the others leave it out. In our tests on six compounds, our DFT code and VASP differed by 0.01 eV per atom on average in the coupling's effect on the formation energy.", "The hull is built from a list of measured and predicted phases of these elements, in the same method. Most of those were relaxed by a learned potential and then loosely by DFT, which in a few left the potential's cell as it was.", "In our tests the cohesive energies of 22 transition metals missed by 0.4 eV per atom on average, and a compound carries its elements' errors in proportion.", "The states at the Fermi level are averaged over about 0.1 eV.", "A label such as La1 counts that element's sites, in the structure's order.", "The formation energy is relative to double hcp La, fcc Pd (ferromagnetic in r²SCAN, unlike the real metal; the moments lower that metal by about 10 meV per Pd atom) and fcc Pt."], "structure": {"cell": {"a": 5.925, "b": 4.582, "c": 7.971, "beta": 109.86}, "sites": [["La", "2e", 0.2284, 0.25, 0.4348], ["La", "2e", 0.2332, 0.25, 0.9304], ["Pd", "2e", 0.6799, 0.25, 0.7948], ["Pt", "2e", 0.6794, 0.25, 0.2948]], "relaxed_in": "r²SCAN", "before_relaxation": {"source": "a calculated one from the Alexandria database", "space_group": "P2_1/m", "cell": {"a": 5.925, "b": 4.613, "c": 7.964, "beta": 109.68}, "sites": [["La", "2e", 0.2283, 0.25, 0.4348], ["La", "2e", 0.2336, 0.25, 0.9299], ["Pd", "2e", 0.6816, 0.25, 0.7953], ["Pt", "2e", 0.6793, 0.25, 0.2953]]}}, "values": {"formation_energy_eV_per_atom": -1.068, "energy_above_hull_meV_per_atom": 0, "cohesive_energy_eV_per_atom": 5.48, "band_gap_eV": 0.0, "states_at_fermi_level_per_eV_per_atom": 0.72, "unenhanced_sommerfeld_coefficient_mJ_per_K2_per_mol_of_atoms": 1.7, "density_g_per_cm3": 9.45, "volume_Å3_per_atom": 25.44, "magnetic_order": "none", "formation_energy_with_spin_orbit_eV_per_atom": -1.051, "band_gap_with_spin_orbit_eV": 0.0, "states_at_fermi_level_with_spin_orbit_per_eV_per_atom": 0.7, "dimensions_of_bonding": 3, "is_polar": false, "nearest_neighbours_Å": {"Pd–Pt": 3.04, "La–Pt": 3.06}, "neighbours": {"La1": "4 Pt (3 at 3.06 and 1 at 3.23 Å), 3 Pd (2 at 3.09 and 1 at 3.19 Å) and 8 La at 3.80 to 4.03 Å", "La2": "3 Pt (2 at 3.06 and 1 at 3.20 Å), 4 Pd (1 at 3.08, 2 at 3.09 and 1 at 3.18 Å) and 8 La at 3.75 to 4.03 Å", "Pd": "2 Pt at 3.04 Å and 7 La at 3.08 to 3.19 Å", "Pt": "2 Pd at 3.04 Å and 7 La (5 at 3.06, 1 at 3.20 and 1 at 3.23 Å)"}, "lowest_mixture_of_other_formulas": [{"formula": "La4PdPt3", "space_group": "Pmm2", "share_of_atoms": 0.5, "formation_energy_eV_per_atom": -1.17, "structure_is_from": "Alexandria"}, {"formula": "La4Pd3Pt", "space_group": "Pmm2", "share_of_atoms": 0.5, "formation_energy_eV_per_atom": -0.955, "structure_is_from": "Alexandria"}], "energy_above_that_mixture_meV_per_atom": -5}, "notes_on_the_results": {"notes": ["Only estimates put some other structures of this formula higher, so one may still be lower. They rest partly on a stored DFT result in our DFT code's r²SCAN+rVV10, shifted by a fit to the scale of our DFT code's r²SCAN, and partly on a structure that a learned potential relaxed, and DFT didn't. The nearest are in space groups Pmc2_1 and Fm-3m, and are estimated to lie about 10 and 105 meV per atom higher.", "The relaxed crystal is itself among the listed phases, one from Alexandria.", "No lower state came from starting with parallel or opposed spins."]}, "run_times": {"relaxation_and_ground_state": ["The learned potential PET-MAD, first guess at the structure, which DFT may not use (8 atoms): 15 s on 4 vCPUs (AMD EPYC).", "Our DFT code, r²SCAN single point, 17 runs (8 atoms): from 15 s (160 k-points, light settings) to 44 s (160 k-points, spin-polarised, light settings) on 4 vCPUs (AMD EPYC), summing to 8.1 min.", "Our DFT code, r²SCAN single point, 3 runs: from 14 s (8 atoms, 490 k-points) to 31 s (16 atoms, 100 k-points, spin-polarised, light settings) on 16 vCPUs (AMD EPYC), summing to 72 s.", "Our DFT code, r²SCAN relaxation (8 atoms, 210 k-points, 5 steps): 19 s on 16 vCPUs (AMD EPYC).", "Our DFT code, r²SCAN single point with band energies (8 atoms, 240 k-points, bands at 311 k-points): 17 s on 16 vCPUs (AMD EPYC).", "Our DFT code, r²SCAN single point with density of states (8 atoms, 96 k-points, 768-point k-mesh for the density of states): 11 s on 16 vCPUs (AMD EPYC).", "Our DFT code, r²SCAN+SOC single point with density of states (8 atoms, 96 k-points, 768-point k-mesh for the density of states): 37 s on 16 vCPUs (AMD EPYC).", "Together these used 75 vCPU-minutes."]}}